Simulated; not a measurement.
{"formula": "Bi2FeTiO6", "space_group": "Pm", "property": "magnetic ground state among collinear orders", "method": {"name": "r²SCAN+U (U = 2.5 eV on Fe and 1.4 eV on Ti)", "program": "dft", "known_error": "On oxides and halides with a U in our tests, it told rightly whether a magnet has a net moment or is an antiferromagnet in 158 of 184, missed measured ordered moments by 0.3 μB on average, and gave an order to 10 of 11 that really have none. Its competing phases and elements may have used any of our builds. Put on one zero, their energies agreed within 0.13 meV per atom in nine of ten, but about one magnetic run in fifty ended in another state."}, "notes": ["The moments are spins alone, and a site's is that within a sphere whose radius is about 0.4 of its atom's shortest bond.", "A label such as O1 counts that element's sites, in the structure's order.", "The values with spin–orbit coupling rest on a further run, with no atom moved and the spins started along c. All the others leave it out.", "In our tests on oxides, the gap in r²SCAN with a U missed measured ones by 0.5 eV on average, and was about as often too wide as too narrow.", "With spin–orbit coupling a gap in r²SCAN+U is usually too narrow, so it needn't be nearer the real one than the gap without."], "caution": "Some of these results are doubtful; see the notes after them.", "values": {"magnetic_order": "antiferromagnetic", "kind_of_order_is_decided_in_this_method": true, "net_moment_μB_per_formula_unit": 0.0, "site_moments_μB": {"Fe": [3.27, -3.27], "O1": [0.07, -0.07]}, "with_spin_orbit": {"sizes_of_spin_moments_μB": {"Fe": 3.27}}, "without_it_on_the_same_k_points": {"sizes_of_spin_moments_μB": {"Fe": 3.27}}, "list_of_orders": [{"order": "the ground state's order (spins opposed in all of the Fe–Fe pairs at 4.85 Å, all at 5.38 Å and none at 7.18 Å)", "energy_meV_per_magnetic_atom": -2.9}, {"order": "spins opposed in all of the Fe–Fe pairs at 4.85 Å, half at 5.38 Å and all at 7.18 Å", "energy_meV_per_magnetic_atom": -2.7}, {"order": "spins opposed in all of the Fe–Fe pairs at 4.85 Å, half at 5.38 Å and none at 7.18 Å", "energy_meV_per_magnetic_atom": -2.3}, {"order": "spins opposed in all of the Fe–Fe pairs at 4.85 Å, none at 5.38 Å and all at 7.18 Å", "energy_meV_per_magnetic_atom": -2.2}, {"order": "parallel spins", "energy_meV_per_magnetic_atom": 0}]}, "structure": {"cell": {"a": 4.851, "b": 5.385, "c": 5.381, "beta": 91.06}, "sites": [["Bi", "1a", 0, 0, 0], ["Bi", "1b", 0.0307, 0.5, 0.5406], ["Fe", "1a", 0.4573, 0, 0.5546], ["Ti", "1b", 0.4256, 0.5, 0.0709], ["O", "1a", 0.8438, 0, 0.62], ["O", "1b", 0.7889, 0.5, 0.0712], ["O", "2c", 0.2868, 0.2596, 0.821], ["O", "2c", 0.2952, 0.2621, 0.3093]], "relaxed_in": "r²SCAN+U (U = 2.5 eV on Fe and 1.4 eV on Ti)", "starting_structure": "a calculated one from the Alexandria database"}, "ground_state": {"method": "r²SCAN+U", "program": "dft", "energy_above_hull_meV_per_atom": 46}, "notes_on_the_results": {"notes": ["By their coarse meshes of k-points, the list's energies can be several meV off.", "Another structure of this formula, one from the Materials Project in space group P1, lies 7 meV per atom below the crystal.", "Spins are opposed in all of the Fe–Fe pairs at 4.85 Å and in all at 5.38 Å. The spins form alternating (1 1 −1) layers, 3.0 Å apart.", "This is the lowest state found from nine collinear starts. The list's distances and energies, per Fe, are from rougher runs with fewer k-points, on the structure relaxed from parallel spins. With the full k-points, and relaxed only where that promised a gain, this state lies 2.9 meV per Fe below parallel spins. Relaxing this order promised next to no gain, so its structure is the one to which the parallel start relaxed. The list leaves out further states, from −0.3 up.", "The electrons with a U may settle in several states, and this is the lowest that a search found in this cell."]}}